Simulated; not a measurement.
{"formula": "CuCo4InSe8", "space_group": "F-43m", "property": "dielectric response", "method": {"name": "r²SCAN perturbation theory, at 0 K", "program": "dft", "known_error": "In our tests against measurements, in r²SCAN, electronic permittivities over 5, in transition metals' compounds, were typically 16% too high (12 crystals), and static ones under 20 in those compounds were 13% off (10, mostly measured at room temperature)."}, "notes": ["In our tests on crystals that have gaps under 1.5 eV and no Pb or Bi, the electronic permittivity was up to 40% off.", "Our six compounds of Cu had electronic permittivities 15 to 38% too high.", "The indices and the reflectance, at normal incidence, hold well below the gap and above the vibrations, and the polarisability is by Clausius and Mossotti's relation.", "Tensors have x along a and y in the plane of a and b, and a Born tensor is that of the atom at its site's listed position, with a row for each direction of the field. An element's sites are numbered in the structure's order.", "The listed frequencies are harmonic, at Γ and transverse, with each degenerate set given once. Stability away from Γ wasn't calculated.", "The static permittivity is for a cell that keeps its shape, so it leaves out any part from a piezoelectric strain.", "The remaining notes are on the crystal's structure and ground state.", "r²SCAN puts Cu's and Ag's filled d levels too high, so such a compound's gap is typically 0.6 to 1.1 eV too narrow, and can close."], "caution": "Some of these results are doubtful; see the notes after them.", "values": {"static_permittivity": 17.6, "electronic_permittivity": 16.9, "ionic_permittivity": 0.67, "refractive_index": 4.11, "principal_refractive_indices": [4.113, 4.113, 4.113], "birefringence": 0.0, "reflectance_below_the_gap": 0.371, "electronic_polarisability_Å3_per_formula_unit": 53.5, "static_permittivity_tensor": [[17.6, 0, 0], [0, 17.6, 0], [0, 0, 17.6]], "electronic_permittivity_tensor": [[16.9, 0, 0], [0, 16.9, 0], [0, 0, 16.9]], "born_charges_e": [{"site": "Cu", "mean": 0.17}, {"site": "Co", "mean": -0.07, "tensor": [[-0.07, 0.62, 0.62], [0.62, -0.07, 0.62], [0.62, 0.62, -0.07]]}, {"site": "In", "mean": 2.33}, {"site": "Se1", "mean": -0.7, "tensor": [[-0.7, 0.11, 0.11], [0.11, -0.7, 0.11], [0.11, 0.11, -0.7]]}, {"site": "Se2", "mean": 0.14, "tensor": [[0.14, 0.32, 0.32], [0.32, 0.14, 0.32], [0.32, 0.32, 0.14]]}], "infrared_active_frequencies_cm-1": [93, 109, 175, 201, 247, 285, 293], "permittivity_that_each_adds": [0.14, 0.19, 0.01, 0.07, 0.14, 0.09, 0.03], "other_optical_frequencies_cm-1": [111, 150, 166, 187, 224, 259, 265, 265, 289], "highest_polar_longitudinal_frequency_cm-1": 294}, "structure": {"cell": {"a": 10.216}, "sites": [["Cu", "4a", 0, 0, 0], ["Co", "16e", 0.6277, 0.6277, 0.6277], ["In", "4c", 0.25, 0.25, 0.25], ["Se", "16e", 0.3935, 0.3935, 0.3935], ["Se", "16e", 0.8612, 0.8612, 0.8612]], "relaxed_in": "r²SCAN", "starting_structure": "a calculated one, made by putting other elements into a structure from the Materials Project or the Crystallography Open Database and relaxing it with the learned potential PET-OMat"}, "ground_state": {"method": "r²SCAN", "program": "dft", "energy_above_hull_meV_per_atom": 29, "magnetic_order": "none"}, "notes_on_the_results": {"notes": ["The k-mesh may be coarse for the vibrations. It wasn't refined further, since a small error in their forces would change the static permittivity by under 4%.", "The least direct gap is only 0.73 eV in r²SCAN, whose gaps are usually too narrow, so the electronic permittivity and the figures that grow with it may be too large. In our tests r²SCAN's ε∞ was 7% above measurement in GaAs, but 29% in Cu₂O, whose band edge has d states.", "Of the 0.67 that the ions add to the mean permittivity, 0.19 comes from the vibration at 109 cm⁻¹ (kinetic energy 53% Cu, 26% Se, 10% In and 10% Co), 0.14 from that at 247 cm⁻¹ (61% Se, 24% In and 15% Co) and 0.14 from that at 93 cm⁻¹ (47% In, 30% Se and 21% Cu). The polar vibrations' mean frequency, weighted by what each adds and taken over inverse squares, is 133 cm⁻¹.", "The lowest optical vibration's kinetic energy is 47% In, 30% Se and 21% Cu, and the highest one's 66% Co and 32% Se."]}, "run_times": {"this_property": ["r²SCAN DFPT Γ-point phonons, permittivity and Born charges with their ground state (14 atoms, 5×5×5 k-mesh, further k-points of its own for the field's response): 3.0 min on 4 vCPUs (AMD EPYC 9R45)."]}}